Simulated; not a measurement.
{"material": "amorphous Si₀.₉Al₀.₁O₁.₉₅ on GaN", "family": "amorphous insulators on GaN and silicon carbide", "design": {"channel": "GaN", "host": "Si", "guest": "Al", "share": 0.1, "nitrogen": 0}, "what": "one periodic stack of amorphous Si₀.₉Al₀.₁O₁.₉₅ and GaN(0001), with two interfaces", "formula": "Al4Ga120H18N120O89Si37", "method": "Quenched from the melt with the learned potential PET-MAD, and partly relaxed in r²SCAN with the channel's inner planes held. The barriers use this stack's line-up, HSE06 edges for the channel, and dielectric-dependent PBE0 edges for the vibrating glass. The channel is two mirrored halves, whose backs are capped with hydrogen and face each other across a gap.", "check_against_measurements": {"summary": "Barriers for holes were compared with 18 photoemission values from three groups, mostly of simple oxides on GaN. A change of insulator within one group's values was 0.63 eV off, against 1.03 eV for predicting no change, but among the metal oxides alone it was hardly better than predicting no change. Barriers for electrons failed the same check (1.6 eV off, no better than no change), and oxynitrides, the interface's own dipole and the other properties are unchecked.", "properties": {"barrier for holes": {"bar": "missed, with an error in a change of 0.63 eV, where 0.5 was allowed and predicting no change gives 1.03", "least_change_taken_as_resolved": "0.65 eV"}}, "failed": {"barrier for electrons": "an error in a change of 1.63 eV, against a bar of 0.50 and 1.60 for predicting no change"}}, "caveats": ["The hybrid's gaps of these glasses can miss those of real films by about 2 eV either way. Silica's is 9.9 eV against a measured 8.9 (Afanas'ev and Stesmans, 2000), and MgO's barriers on GaN are 2.3 eV for holes and 0.1 for electrons, against a measured 1.2 and 2.8 (Supardan and colleagues, 2019)."], "caution": "Some of these results are doubtful; see the notes after them.", "against_photoemission": "This very pair wasn't compared. In the check's SiO₂ on GaN, the barrier for holes is within 0.1 eV of the median of 2 series of measurements (whose values span 1.2 eV). This design may miss by another amount.", "quench_ps": 13.8, "barriers_ev": {"electrons": 3.484, "holes": 2.685}, "r2scan_gap_at_one_k_point_ev": 0.567, "largest_force_left_ev_angstrom": 0.136, "structure_from_learned_potential": {"lattice_angstrom": [[9.567, 5.524, 0.0], [-9.567, 5.524, 0.0], [0.0, 0.0, 45.845]], "sites_fractional": [["Ga", 0.9994, 0.5119, 0.6101], ["Ga", 0.1764, 0.8229, 0.611], ["Ga", 0.0109, 0.0059, 0.6102], ["Ga", 0.1597, 0.3451, 0.6117], ["Ga", 0.3352, 0.6722, 0.6126], ["Ga", 0.3329, 0.1691, 0.6133], ["Ga", 0.493, 0.5139, 0.6107], ["Ga", 0.6667, 0.8427, 0.6105], ["Ga", 0.4987, 0.005, 0.6121], ["Ga", 0.6608, 0.3333, 0.6122], ["Ga", 0.8373, 0.6774, 0.6081], ["Ga", 0.8354, 0.1736, 0.6122], ["N", 0.166, 0.6594, 0.5944], ["N", 0.3311, 0.0018, 0.5977], ["N", 0.1702, 0.1794, 0.5991], ["N", 0.3244, 0.5007, 0.5962], ["N", 0.5012, 0.8398, 0.5972], ["N", 0.4974, 0.3435, 0.5993], ["N", 0.6686, 0.675, 0.5979], ["N", 0.8398, 0.0072, 0.5993], ["N", 0.668, 0.1683, 0.5982], ["N", 0.8252, 0.5014, 0.598], ["N", 0.0101, 0.8373, 0.5973], ["N", 0.9907, 0.3381, 0.5973], ["Ga", 0.1671, 0.6658, 0.5537], ["Ga", 0.3331, 0.0001, 0.5555], ["Ga", 0.1687, 0.1696, 0.5558], ["Ga", 0.3316, 0.5002, 0.5547], ["Ga", 0.4989, 0.8337, 0.5552], ["Ga", 0.4994, 0.3345, 0.556], ["Ga", 0.6662, 0.6672, 0.5548], ["Ga", 0.8341, 0.0013, 0.5554], ["Ga", 0.6667, 0.1662, 0.5555], ["Ga", 0.832, 0.4989, 0.555], ["Ga", 0.0026, 0.8341, 0.5547], ["Ga", 0.9989, 0.3339, 0.5549], ["N", 0.0, 0.5, 0.5414], ["N", 0.1667, 0.8333, 0.5414], ["N", 0.0, 0.0, 0.5414], ["N", 0.1667, 0.3333, 0.5414], ["N", 0.3333, 0.6667, 0.5414], ["N", 0.3333, 0.1667, 0.5414], ["N", 0.5, 0.5, 0.5414], ["N", 0.6667, 0.8333, 0.5414], ["N", 0.5, 0.0, 0.5414], ["N", 0.6667, 0.3333, 0.5414], ["N", 0.8333, 0.6667, 0.5414], ["N", 0.8333, 0.1667, 0.5414], ["Ga", 0.0, 0.5, 0.4987], ["Ga", 0.1667, 0.8333, 0.4987], ["Ga", 0.0, 0.0, 0.4987], ["Ga", 0.1667, 0.3333, 0.4987], ["Ga", 0.3333, 0.6667, 0.4987], ["Ga", 0.3333, 0.1667, 0.4987], ["Ga", 0.5, 0.5, 0.4987], ["Ga", 0.6667, 0.8333, 0.4987], ["Ga", 0.5, 0.0, 0.4987], ["Ga", 0.6667, 0.3333, 0.4987], ["Ga", 0.8333, 0.6667, 0.4987], ["Ga", 0.8333, 0.1667, 0.4987], ["N", 0.1667, 0.6667, 0.4847], ["N", 0.3333, 1.0, 0.4847], ["N", 0.1667, 0.1667, 0.4847], ["N", 0.3333, 0.5, 0.4847], ["N", 0.5, 0.8333, 0.4847], ["N", 0.5, 0.3333, 0.4847], ["N", 0.6667, 0.6667, 0.4847], ["N", 0.8333, 1.0, 0.4847], ["N", 0.6667, 0.1667, 0.4847], ["N", 0.8333, 0.5, 0.4847], ["N", 0.0, 0.8333, 0.4847], ["N", 1.0, 0.3333, 0.4847], ["Ga", 0.1667, 0.6667, 0.4421], ["Ga", 0.3333, 1.0, 0.4421], ["Ga", 0.1667, 0.1667, 0.4421], ["Ga", 0.3333, 0.5, 0.4421], ["Ga", 0.5, 0.8333, 0.4421], ["Ga", 0.5, 0.3333, 0.4421], ["Ga", 0.6667, 0.6667, 0.4421], ["Ga", 0.8333, 1.0, 0.4421], ["Ga", 0.6667, 0.1667, 0.4421], ["Ga", 0.8333, 0.5, 0.4421], ["Ga", 0.0, 0.8333, 0.4421], ["Ga", 1.0, 0.3333, 0.4421], ["N", 0.0, 0.5, 0.4281], ["N", 0.1667, 0.8333, 0.4281], ["N", 0.0, 0.0, 0.4281], ["N", 0.1667, 0.3333, 0.4281], ["N", 0.3333, 0.6667, 0.4281], ["N", 0.3333, 0.1667, 0.4281], ["N", 0.5, 0.5, 0.4281], ["N", 0.6667, 0.8333, 0.4281], ["N", 0.5, 0.0, 0.4281], ["N", 0.6667, 0.3333, 0.4281], ["N", 0.8333, 0.6667, 0.4281], ["N", 0.8333, 0.1667, 0.4281], ["Ga", 0.0, 0.5, 0.3854], ["Ga", 0.1667, 0.8333, 0.3854], ["Ga", 0.0, 0.0, 0.3854], ["Ga", 0.1667, 0.3333, 0.3854], ["Ga", 0.3333, 0.6667, 0.3854], ["Ga", 0.3333, 0.1667, 0.3854], ["Ga", 0.5, 0.5, 0.3854], ["Ga", 0.6667, 0.8333, 0.3854], ["Ga", 0.5, 0.0, 0.3854], ["Ga", 0.6667, 0.3333, 0.3854], ["Ga", 0.8333, 0.6667, 0.3854], ["Ga", 0.8333, 0.1667, 0.3854], ["N", 0.1667, 0.6667, 0.3714], ["N", 0.3333, 1.0, 0.3714], ["N", 0.1667, 0.1667, 0.3714], ["N", 0.3333, 0.5, 0.3714], ["N", 0.5, 0.8333, 0.3714], ["N", 0.5, 0.3333, 0.3714], ["N", 0.6667, 0.6667, 0.3714], ["N", 0.8333, 1.0, 0.3714], ["N", 0.6667, 0.1667, 0.3714], ["N", 0.8333, 0.5, 0.3714], ["N", 0.0, 0.8333, 0.3714], ["N", 1.0, 0.3333, 0.3714], ["H", 0.3333, 1.0, 0.3492], ["H", 0.1667, 0.1667, 0.3492], ["H", 0.3333, 0.5, 0.3492], ["H", 0.5, 0.8333, 0.3492], ["H", 0.6667, 0.6667, 0.3492], ["H", 0.6667, 0.1667, 0.3492], ["H", 0.8333, 0.5, 0.3492], ["H", 0.0, 0.8333, 0.3492], ["H", 1.0, 0.3333, 0.3492], ["Ga", 0.0059, 0.5105, 0.9957], ["Ga", 0.1695, 0.836, 0.0017], ["Ga", 0.0064, 0.0048, 0.0018], ["Ga", 0.1858, 0.3359, 0.9988], ["Ga", 0.3283, 0.6593, 0.9985], ["Ga", 0.3332, 0.1646, 0.9998], ["Ga", 0.5012, 0.491, 0.9978], ["Ga", 0.6717, 0.8348, 0.0005], ["Ga", 0.5011, 1.0, 0.0011], ["Ga", 0.6661, 0.3292, 0.0003], ["Ga", 0.8286, 0.6638, 0.9968], ["Ga", 0.8397, 0.1704, 0.9997], ["N", 0.1684, 0.6684, 0.0142], ["N", 0.3361, 0.998, 0.0153], ["N", 0.1718, 0.1685, 0.0158], ["N", 0.3431, 0.5053, 0.0148], ["N", 0.5007, 0.8299, 0.0116], ["N", 0.5004, 0.3276, 0.0146], ["N", 0.6678, 0.6696, 0.0131], ["N", 0.8329, 0.0013, 0.0144], ["N", 0.6719, 0.1655, 0.0141], ["N", 0.8342, 0.4989, 0.0126], ["N", 0.0023, 0.836, 0.0146], ["N", 0.0108, 0.3402, 0.0095], ["Ga", 0.1666, 0.6664, 0.0562], ["Ga", 0.3331, 0.0, 0.057], ["Ga", 0.168, 0.1674, 0.0571], ["Ga", 0.3353, 0.5009, 0.0564], ["Ga", 0.4995, 0.8318, 0.0558], ["Ga", 0.4996, 0.3327, 0.0564], ["Ga", 0.667, 0.6665, 0.0558], ["Ga", 0.8331, 1.0, 0.0568], ["Ga", 0.6675, 0.167, 0.0566], ["Ga", 0.834, 0.5006, 0.0554], ["Ga", 0.0, 0.8334, 0.0565], ["Ga", 0.0028, 0.3357, 0.0549], ["N", 0.0, 0.5, 0.0706], ["N", 0.1667, 0.8333, 0.0706], ["N", 0.0, 0.0, 0.0706], ["N", 0.1667, 0.3333, 0.0706], ["N", 0.3333, 0.6667, 0.0706], ["N", 0.3333, 0.1667, 0.0706], ["N", 0.5, 0.5, 0.0706], ["N", 0.6667, 0.8333, 0.0706], ["N", 0.5, 0.0, 0.0706], ["N", 0.6667, 0.3333, 0.0706], ["N", 0.8333, 0.6667, 0.0706], ["N", 0.8333, 0.1667, 0.0706], ["Ga", 0.0, 0.5, 0.1133], ["Ga", 0.1667, 0.8333, 0.1133], ["Ga", 0.0, 0.0, 0.1133], ["Ga", 0.1667, 0.3333, 0.1133], ["Ga", 0.3333, 0.6667, 0.1133], ["Ga", 0.3333, 0.1667, 0.1133], ["Ga", 0.5, 0.5, 0.1133], ["Ga", 0.6667, 0.8333, 0.1133], ["Ga", 0.5, 0.0, 0.1133], ["Ga", 0.6667, 0.3333, 0.1133], ["Ga", 0.8333, 0.6667, 0.1133], ["Ga", 0.8333, 0.1667, 0.1133], ["N", 0.1667, 0.6667, 0.1273], ["N", 0.3333, 1.0, 0.1273], ["N", 0.1667, 0.1667, 0.1273], ["N", 0.3333, 0.5, 0.1273], ["N", 0.5, 0.8333, 0.1273], ["N", 0.5, 0.3333, 0.1273], ["N", 0.6667, 0.6667, 0.1273], ["N", 0.8333, 1.0, 0.1273], ["N", 0.6667, 0.1667, 0.1273], ["N", 0.8333, 0.5, 0.1273], ["N", 0.0, 0.8333, 0.1273], ["N", 1.0, 0.3333, 0.1273], ["Ga", 0.1667, 0.6667, 0.17], ["Ga", 0.3333, 1.0, 0.17], ["Ga", 0.1667, 0.1667, 0.17], ["Ga", 0.3333, 0.5, 0.17], ["Ga", 0.5, 0.8333, 0.17], ["Ga", 0.5, 0.3333, 0.17], ["Ga", 0.6667, 0.6667, 0.17], ["Ga", 0.8333, 1.0, 0.17], ["Ga", 0.6667, 0.1667, 0.17], ["Ga", 0.8333, 0.5, 0.17], ["Ga", 0.0, 0.8333, 0.17], ["Ga", 1.0, 0.3333, 0.17], ["N", 0.0, 0.5, 0.1839], ["N", 0.1667, 0.8333, 0.1839], ["N", 0.0, 0.0, 0.1839], ["N", 0.1667, 0.3333, 0.1839], ["N", 0.3333, 0.6667, 0.1839], ["N", 0.3333, 0.1667, 0.1839], ["N", 0.5, 0.5, 0.1839], ["N", 0.6667, 0.8333, 0.1839], ["N", 0.5, 0.0, 0.1839], ["N", 0.6667, 0.3333, 0.1839], ["N", 0.8333, 0.6667, 0.1839], ["N", 0.8333, 0.1667, 0.1839], ["Ga", 0.0, 0.5, 0.2266], ["Ga", 0.1667, 0.8333, 0.2266], ["Ga", 0.0, 0.0, 0.2266], ["Ga", 0.1667, 0.3333, 0.2266], ["Ga", 0.3333, 0.6667, 0.2266], ["Ga", 0.3333, 0.1667, 0.2266], ["Ga", 0.5, 0.5, 0.2266], ["Ga", 0.6667, 0.8333, 0.2266], ["Ga", 0.5, 0.0, 0.2266], ["Ga", 0.6667, 0.3333, 0.2266], ["Ga", 0.8333, 0.6667, 0.2266], ["Ga", 0.8333, 0.1667, 0.2266], ["N", 0.1667, 0.6667, 0.2406], ["N", 0.3333, 1.0, 0.2406], ["N", 0.1667, 0.1667, 0.2406], ["N", 0.3333, 0.5, 0.2406], ["N", 0.5, 0.8333, 0.2406], ["N", 0.5, 0.3333, 0.2406], ["N", 0.6667, 0.6667, 0.2406], ["N", 0.8333, 1.0, 0.2406], ["N", 0.6667, 0.1667, 0.2406], ["N", 0.8333, 0.5, 0.2406], ["N", 0.0, 0.8333, 0.2406], ["N", 1.0, 0.3333, 0.2406], ["H", 0.3333, 1.0, 0.2628], ["H", 0.1667, 0.1667, 0.2628], ["H", 0.3333, 0.5, 0.2628], ["H", 0.5, 0.8333, 0.2628], ["H", 0.6667, 0.6667, 0.2628], ["H", 0.6667, 0.1667, 0.2628], ["H", 0.8333, 0.5, 0.2628], ["H", 0.0, 0.8333, 0.2628], ["H", 1.0, 0.3333, 0.2628], ["Si", 0.2014, 0.0156, 0.8023], ["O", 0.0498, 0.0039, 0.6492], ["Si", 0.6264, 0.4059, 0.9431], ["O", 0.4979, 0.713, 0.9445], ["Si", 0.7137, 0.5378, 0.747], ["O", 0.0833, 0.2336, 0.8733], ["O", 0.3785, 0.7772, 0.847], ["O", 0.6726, 0.8757, 0.6526], ["O", 0.6435, 0.8676, 0.8474], ["O", 0.0891, 0.2976, 0.7006], ["O", 0.754, 0.2923, 0.7206], ["Si", 0.6743, 0.7529, 0.7783], ["O", 0.6655, 0.0421, 0.7011], ["Si", 0.5282, 0.9313, 0.7728], ["O", 0.2089, 0.1953, 0.9177], ["O", 0.847, 0.7409, 0.652], ["O", 0.4645, 0.2325, 0.869], ["O", 0.8161, 0.857, 0.795], ["Si", 0.8224, 0.6026, 0.8491], ["O", 0.9958, 0.5639, 0.958], ["O", 0.1804, 0.8375, 0.9586], ["Si", 0.938, 0.0165, 0.7919], ["O", 0.0686, 0.0324, 0.8111], ["O", 0.7478, 0.884, 0.9526], ["Si", 0.527, 0.9155, 0.8413], ["O", 0.4671, 0.5982, 0.8519], ["Al", 0.0351, 0.3652, 0.8703], ["O", 0.0866, 0.9812, 0.8826], ["O", 0.7194, 0.6659, 0.8524], ["O", 0.2166, 0.4916, 0.7454], ["O", 0.4635, 0.6309, 0.6401], ["O", 0.1568, 0.5429, 0.8632], ["O", 0.6044, 0.8407, 0.7644], ["O", 0.0584, 0.3463, 0.7873], ["O", 0.3954, 0.034, 0.91], ["O", 0.587, 0.4614, 0.7237], ["O", 0.2805, 0.8866, 0.6919], ["O", 0.8837, 0.1893, 0.6582], ["O", 0.3121, 0.5286, 0.8016], ["Si", 0.3279, 0.3322, 0.9339], ["O", 0.5028, 0.999, 0.6522], ["O", 0.8666, 0.1084, 0.7994], ["O", 0.8607, 0.5526, 0.7337], ["O", 0.5944, 0.2853, 0.8196], ["Si", 0.2605, 0.7003, 0.8729], ["O", 0.4816, 0.353, 0.9256], ["O", 0.2509, 0.0797, 0.7694], ["O", 0.8194, 0.5488, 0.8158], ["O", 0.3601, 0.4758, 0.7028], ["Si", 0.3382, 0.6091, 0.9325], ["O", 1.0, 0.0492, 0.758], ["O", 0.2524, 0.5891, 0.9621], ["Si", 0.0196, 0.3367, 0.674], ["O", 0.6059, 0.6558, 0.6875], ["O", 0.4963, 0.3856, 0.6719], ["O", 0.0115, 0.7959, 0.6892], ["O", 0.438, 0.7725, 0.6836], ["Si", 0.5026, 0.1246, 0.8853], ["O", 0.4914, 0.0018, 0.9607], ["O", 0.2404, 0.2661, 0.7385], ["O", 0.6403, 0.7531, 0.8979], ["O", 0.0119, 0.0851, 0.9663], ["Si", 0.2008, 0.7748, 0.7728], ["Si", 0.8487, 0.4446, 0.7083], ["Al", 0.3371, 0.9964, 0.9459], ["Al", 0.7739, 0.0253, 0.6779], ["O", 0.3165, 0.3592, 0.9686], ["O", 0.328, 0.1005, 0.8239], ["O", 0.1545, 0.0182, 0.7164], ["Si", 0.5421, 0.7307, 0.668], ["O", 0.0058, 0.6333, 0.6423], ["O", 0.7992, 0.5151, 0.6821], ["Si", 0.9457, 0.8944, 0.672], ["O", 0.4131, 0.3714, 0.8238], ["O", 0.9718, 0.7343, 0.856], ["O", 0.3222, 0.1276, 0.9616], ["O", 0.7281, 0.6885, 0.7524], ["O", 0.3632, 0.8361, 0.7654], ["O", 0.5386, 0.0433, 0.8604], ["O", 0.811, 0.1452, 0.9569], ["O", 0.1658, 0.855, 0.7979], ["Si", 0.8808, 0.0459, 0.9462], ["Si", 0.1592, 0.8763, 0.7124], ["O", 0.6557, 0.2231, 0.9031], ["O", 0.5701, 0.6234, 0.7984], ["Si", 0.4498, 0.2529, 0.8346], ["Si", 0.1847, 0.4979, 0.7803], ["Si", 0.5116, 0.4918, 0.6976], ["O", 0.9271, 0.0552, 0.9127], ["O", 0.6426, 0.286, 0.6503], ["Si", 0.9147, 0.2717, 0.8064], ["O", 0.6467, 0.2803, 0.9589], ["O", 0.9753, 0.4431, 0.6897], ["Si", 0.7928, 0.3903, 0.8971], ["O", 0.2794, 0.7737, 0.6411], ["O", 0.1361, 0.6139, 0.7818], ["Si", 0.6196, 0.724, 0.8633], ["O", 0.575, 0.0669, 0.7511], ["O", 0.212, 0.8184, 0.8746], ["O", 0.321, 0.6964, 0.9055], ["O", 0.7591, 0.4764, 0.9213], ["Si", 0.2228, 0.3849, 0.7225], ["O", 0.3201, 0.4651, 0.919], ["O", 0.9262, 0.3733, 0.8978], ["O", 0.9017, 0.7408, 0.9613], ["Si", 0.0739, 0.8267, 0.8825], ["Si", 0.4377, 0.5285, 0.8199], ["Si", 0.0789, 0.119, 0.8954], ["Si", 0.916, 0.6513, 0.6668], ["Si", 0.7275, 0.395, 0.8012], ["O", 0.7772, 0.4601, 0.8672], ["Si", 0.1566, 0.1035, 0.7462], ["O", 0.358, 0.1428, 0.6514], ["O", 0.5076, 0.1657, 0.7003], ["O", 0.9284, 0.3098, 0.8394], ["Si", 0.6253, 0.8341, 0.9261], ["Si", 0.619, 0.1365, 0.719], ["O", 0.5457, 0.9667, 0.8071], ["Al", 0.6456, 0.1184, 0.9394], ["O", 0.6339, 0.5097, 0.9684], ["O", 0.1335, 0.7877, 0.7412], ["O", 0.1279, 0.4118, 0.6474], ["O", 0.0174, 0.7409, 0.9126], ["Si", 0.3784, 0.866, 0.6684], ["O", 0.8122, 0.3189, 0.7906], ["O", 0.6626, 0.4264, 0.7725], ["O", 0.6317, 0.9766, 0.9171], ["Si", 0.0175, 0.712, 0.9471], ["O", 0.8685, 0.9497, 0.6917], ["Si", 0.5014, 0.238, 0.6693]]}, "structure_after_r2scan": {"lattice_angstrom": [[9.567, 5.524, 0.0], [-9.567, 5.524, 0.0], [0.0, 0.0, 45.845]], "sites_fractional": [["Ga", 0.9978, 0.5076, 0.6103], ["Ga", 0.1791, 0.8228, 0.6107], ["Ga", 0.0097, 0.0002, 0.6113], ["Ga", 0.1598, 0.3403, 0.6129], ["Ga", 0.3325, 0.6678, 0.6124], ["Ga", 0.3334, 0.1656, 0.614], ["Ga", 0.4917, 0.5098, 0.6112], ["Ga", 0.6657, 0.838, 0.6111], ["Ga", 0.4995, 0.0012, 0.613], ["Ga", 0.6607, 0.3288, 0.6123], ["Ga", 0.8344, 0.6722, 0.6087], ["Ga", 0.8354, 0.1692, 0.613], ["N", 0.1645, 0.6575, 0.5944], ["N", 0.3333, 0.9999, 0.5978], ["N", 0.1691, 0.174, 0.5999], ["N", 0.3226, 0.4969, 0.5964], ["N", 0.5001, 0.8349, 0.5977], ["N", 0.497, 0.34, 0.5997], ["N", 0.6675, 0.6717, 0.5981], ["N", 0.8393, 0.003, 0.5998], ["N", 0.6681, 0.1639, 0.5983], ["N", 0.8244, 0.4987, 0.5981], ["N", 0.0089, 0.8318, 0.5979], ["N", 0.9915, 0.3353, 0.5982], ["Ga", 0.1669, 0.6657, 0.5536], ["Ga", 0.3337, 0.0001, 0.5555], ["Ga", 0.1684, 0.169, 0.5562], ["Ga", 0.3311, 0.4997, 0.5548], ["Ga", 0.499, 0.8334, 0.5554], ["Ga", 0.4993, 0.3341, 0.5562], ["Ga", 0.666, 0.667, 0.5549], ["Ga", 0.8341, 0.0009, 0.5557], ["Ga", 0.6668, 0.1655, 0.5556], ["Ga", 0.8318, 0.4989, 0.5551], ["Ga", 0.0024, 0.8334, 0.555], ["Ga", 0.999, 0.3336, 0.5553], ["N", 0.0, 0.5, 0.5414], ["N", 0.1667, 0.8333, 0.5414], ["N", 0.0, 0.0, 0.5414], ["N", 0.1667, 0.3333, 0.5414], ["N", 0.3333, 0.6667, 0.5414], ["N", 0.3333, 0.1667, 0.5414], ["N", 0.5, 0.5, 0.5414], ["N", 0.6667, 0.8333, 0.5414], ["N", 0.5, 0.0, 0.5414], ["N", 0.6667, 0.3333, 0.5414], ["N", 0.8333, 0.6667, 0.5414], ["N", 0.8333, 0.1667, 0.5414], ["Ga", 0.0, 0.5, 0.4987], ["Ga", 0.1667, 0.8333, 0.4987], ["Ga", 0.0, 0.0, 0.4987], ["Ga", 0.1667, 0.3333, 0.4987], ["Ga", 0.3333, 0.6667, 0.4987], ["Ga", 0.3333, 0.1667, 0.4987], ["Ga", 0.5, 0.5, 0.4987], ["Ga", 0.6667, 0.8333, 0.4987], ["Ga", 0.5, 0.0, 0.4987], ["Ga", 0.6667, 0.3333, 0.4987], ["Ga", 0.8333, 0.6667, 0.4987], ["Ga", 0.8333, 0.1667, 0.4987], ["N", 0.1667, 0.6667, 0.4847], ["N", 0.3333, 1.0, 0.4847], ["N", 0.1667, 0.1667, 0.4847], ["N", 0.3333, 0.5, 0.4847], ["N", 0.5, 0.8333, 0.4847], ["N", 0.5, 0.3333, 0.4847], ["N", 0.6667, 0.6667, 0.4847], ["N", 0.8333, 1.0, 0.4847], ["N", 0.6667, 0.1667, 0.4847], ["N", 0.8333, 0.5, 0.4847], ["N", 0.0, 0.8333, 0.4847], ["N", 1.0, 0.3333, 0.4847], ["Ga", 0.1667, 0.6667, 0.4421], ["Ga", 0.3333, 1.0, 0.4421], ["Ga", 0.1667, 0.1667, 0.4421], ["Ga", 0.3333, 0.5, 0.4421], ["Ga", 0.5, 0.8333, 0.4421], ["Ga", 0.5, 0.3333, 0.4421], ["Ga", 0.6667, 0.6667, 0.4421], ["Ga", 0.8333, 1.0, 0.4421], ["Ga", 0.6667, 0.1667, 0.4421], ["Ga", 0.8333, 0.5, 0.4421], ["Ga", 0.0, 0.8333, 0.4421], ["Ga", 1.0, 0.3333, 0.4421], ["N", 0.0, 0.5, 0.4281], ["N", 0.1667, 0.8333, 0.4281], ["N", 0.0, 0.0, 0.4281], ["N", 0.1667, 0.3333, 0.4281], ["N", 0.3333, 0.6667, 0.4281], ["N", 0.3333, 0.1667, 0.4281], ["N", 0.5, 0.5, 0.4281], ["N", 0.6667, 0.8333, 0.4281], ["N", 0.5, 0.0, 0.4281], ["N", 0.6667, 0.3333, 0.4281], ["N", 0.8333, 0.6667, 0.4281], ["N", 0.8333, 0.1667, 0.4281], ["Ga", 0.0, 0.5, 0.3854], ["Ga", 0.1667, 0.8333, 0.3854], ["Ga", 0.0, 0.0, 0.3854], ["Ga", 0.1667, 0.3333, 0.3854], ["Ga", 0.3333, 0.6667, 0.3854], ["Ga", 0.3333, 0.1667, 0.3854], ["Ga", 0.5, 0.5, 0.3854], ["Ga", 0.6667, 0.8333, 0.3854], ["Ga", 0.5, 0.0, 0.3854], ["Ga", 0.6667, 0.3333, 0.3854], ["Ga", 0.8333, 0.6667, 0.3854], ["Ga", 0.8333, 0.1667, 0.3854], ["N", 0.1667, 0.6667, 0.3714], ["N", 0.3333, 1.0, 0.3714], ["N", 0.1667, 0.1667, 0.3714], ["N", 0.3333, 0.5, 0.3714], ["N", 0.5, 0.8333, 0.3714], ["N", 0.5, 0.3333, 0.3714], ["N", 0.6667, 0.6667, 0.3714], ["N", 0.8333, 1.0, 0.3714], ["N", 0.6667, 0.1667, 0.3714], ["N", 0.8333, 0.5, 0.3714], ["N", 0.0, 0.8333, 0.3714], ["N", 1.0, 0.3333, 0.3714], ["H", 0.3333, 1.0, 0.3492], ["H", 0.1667, 0.1667, 0.3492], ["H", 0.3333, 0.5, 0.3492], ["H", 0.5, 0.8333, 0.3492], ["H", 0.6667, 0.6667, 0.3492], ["H", 0.6667, 0.1667, 0.3492], ["H", 0.8333, 0.5, 0.3492], ["H", 0.0, 0.8333, 0.3492], ["H", 1.0, 0.3333, 0.3492], ["Ga", 0.0042, 0.5095, 0.9963], ["Ga", 0.1674, 0.8352, 0.0021], ["Ga", 0.0039, 0.0041, 0.0022], ["Ga", 0.1835, 0.3347, 0.9987], ["Ga", 0.3263, 0.6584, 0.9991], ["Ga", 0.3309, 0.1629, 0.0003], ["Ga", 0.4997, 0.4899, 0.9984], ["Ga", 0.6692, 0.8332, 0.0015], ["Ga", 0.4994, 0.9992, 0.0018], ["Ga", 0.6635, 0.3293, 0.0002], ["Ga", 0.8271, 0.6626, 0.9972], ["Ga", 0.8375, 0.1691, 0.9998], ["N", 0.1667, 0.6678, 0.0145], ["N", 0.3344, 0.9969, 0.0157], ["N", 0.1697, 0.1677, 0.0159], ["N", 0.3413, 0.5041, 0.0149], ["N", 0.4987, 0.8288, 0.0122], ["N", 0.4979, 0.3263, 0.015], ["N", 0.6663, 0.6681, 0.0134], ["N", 0.8307, 0.0004, 0.0147], ["N", 0.6704, 0.1655, 0.0142], ["N", 0.8325, 0.4978, 0.0128], ["N", 0.0007, 0.8356, 0.0147], ["N", 0.0089, 0.339, 0.0097], ["Ga", 0.1663, 0.6665, 0.0564], ["Ga", 0.3328, 0.9999, 0.0572], ["Ga", 0.1677, 0.1674, 0.0571], ["Ga", 0.335, 0.5006, 0.0565], ["Ga", 0.4991, 0.8317, 0.056], ["Ga", 0.4994, 0.3324, 0.0566], ["Ga", 0.6669, 0.6663, 0.056], ["Ga", 0.8329, 0.0001, 0.057], ["Ga", 0.6674, 0.1672, 0.0566], ["Ga", 0.8336, 0.5003, 0.0554], ["Ga", 0.9999, 0.8334, 0.0565], ["Ga", 0.0026, 0.3356, 0.0548], ["N", 0.0, 0.5, 0.0706], ["N", 0.1667, 0.8333, 0.0706], ["N", 0.0, 0.0, 0.0706], ["N", 0.1667, 0.3333, 0.0706], ["N", 0.3333, 0.6667, 0.0706], ["N", 0.3333, 0.1667, 0.0706], ["N", 0.5, 0.5, 0.0706], ["N", 0.6667, 0.8333, 0.0706], ["N", 0.5, 0.0, 0.0706], ["N", 0.6667, 0.3333, 0.0706], ["N", 0.8333, 0.6667, 0.0706], ["N", 0.8333, 0.1667, 0.0706], ["Ga", 0.0, 0.5, 0.1133], ["Ga", 0.1667, 0.8333, 0.1133], ["Ga", 0.0, 0.0, 0.1133], ["Ga", 0.1667, 0.3333, 0.1133], ["Ga", 0.3333, 0.6667, 0.1133], ["Ga", 0.3333, 0.1667, 0.1133], ["Ga", 0.5, 0.5, 0.1133], ["Ga", 0.6667, 0.8333, 0.1133], ["Ga", 0.5, 0.0, 0.1133], ["Ga", 0.6667, 0.3333, 0.1133], ["Ga", 0.8333, 0.6667, 0.1133], ["Ga", 0.8333, 0.1667, 0.1133], ["N", 0.1667, 0.6667, 0.1273], ["N", 0.3333, 1.0, 0.1273], ["N", 0.1667, 0.1667, 0.1273], ["N", 0.3333, 0.5, 0.1273], ["N", 0.5, 0.8333, 0.1273], ["N", 0.5, 0.3333, 0.1273], ["N", 0.6667, 0.6667, 0.1273], ["N", 0.8333, 1.0, 0.1273], ["N", 0.6667, 0.1667, 0.1273], ["N", 0.8333, 0.5, 0.1273], ["N", 0.0, 0.8333, 0.1273], ["N", 1.0, 0.3333, 0.1273], ["Ga", 0.1667, 0.6667, 0.17], ["Ga", 0.3333, 1.0, 0.17], ["Ga", 0.1667, 0.1667, 0.17], ["Ga", 0.3333, 0.5, 0.17], ["Ga", 0.5, 0.8333, 0.17], ["Ga", 0.5, 0.3333, 0.17], ["Ga", 0.6667, 0.6667, 0.17], ["Ga", 0.8333, 1.0, 0.17], ["Ga", 0.6667, 0.1667, 0.17], ["Ga", 0.8333, 0.5, 0.17], ["Ga", 0.0, 0.8333, 0.17], ["Ga", 1.0, 0.3333, 0.17], ["N", 0.0, 0.5, 0.1839], ["N", 0.1667, 0.8333, 0.1839], ["N", 0.0, 0.0, 0.1839], ["N", 0.1667, 0.3333, 0.1839], ["N", 0.3333, 0.6667, 0.1839], ["N", 0.3333, 0.1667, 0.1839], ["N", 0.5, 0.5, 0.1839], ["N", 0.6667, 0.8333, 0.1839], ["N", 0.5, 0.0, 0.1839], ["N", 0.6667, 0.3333, 0.1839], ["N", 0.8333, 0.6667, 0.1839], ["N", 0.8333, 0.1667, 0.1839], ["Ga", 0.0, 0.5, 0.2266], ["Ga", 0.1667, 0.8333, 0.2266], ["Ga", 0.0, 0.0, 0.2266], ["Ga", 0.1667, 0.3333, 0.2266], ["Ga", 0.3333, 0.6667, 0.2266], ["Ga", 0.3333, 0.1667, 0.2266], ["Ga", 0.5, 0.5, 0.2266], ["Ga", 0.6667, 0.8333, 0.2266], ["Ga", 0.5, 0.0, 0.2266], ["Ga", 0.6667, 0.3333, 0.2266], ["Ga", 0.8333, 0.6667, 0.2266], ["Ga", 0.8333, 0.1667, 0.2266], ["N", 0.1667, 0.6667, 0.2406], ["N", 0.3333, 1.0, 0.2406], ["N", 0.1667, 0.1667, 0.2406], ["N", 0.3333, 0.5, 0.2406], ["N", 0.5, 0.8333, 0.2406], ["N", 0.5, 0.3333, 0.2406], ["N", 0.6667, 0.6667, 0.2406], ["N", 0.8333, 1.0, 0.2406], ["N", 0.6667, 0.1667, 0.2406], ["N", 0.8333, 0.5, 0.2406], ["N", 0.0, 0.8333, 0.2406], ["N", 1.0, 0.3333, 0.2406], ["H", 0.3333, 1.0, 0.2628], ["H", 0.1667, 0.1667, 0.2628], ["H", 0.3333, 0.5, 0.2628], ["H", 0.5, 0.8333, 0.2628], ["H", 0.6667, 0.6667, 0.2628], ["H", 0.6667, 0.1667, 0.2628], ["H", 0.8333, 0.5, 0.2628], ["H", 0.0, 0.8333, 0.2628], ["H", 1.0, 0.3333, 0.2628], ["Si", 0.1943, 0.9899, 0.8034], ["O", 0.0451, 0.9836, 0.65], ["Si", 0.6207, 0.4006, 0.9433], ["O", 0.4934, 0.7072, 0.9436], ["Si", 0.7101, 0.5182, 0.7484], ["O", 0.0841, 0.2348, 0.8739], ["O", 0.3719, 0.769, 0.8479], ["O", 0.6716, 0.8603, 0.6534], ["O", 0.6347, 0.8524, 0.8468], ["O", 0.0854, 0.2712, 0.702], ["O", 0.7482, 0.2735, 0.724], ["Si", 0.6659, 0.7321, 0.7793], ["O", 0.6708, 0.029, 0.7019], ["Si", 0.5191, 0.9097, 0.773], ["O", 0.2041, 0.1912, 0.9185], ["O", 0.8457, 0.7161, 0.6527], ["O", 0.4524, 0.2162, 0.8698], ["O", 0.805, 0.8342, 0.797], ["Si", 0.8161, 0.5908, 0.8492], ["O", 0.9926, 0.5623, 0.9587], ["O", 0.1766, 0.8346, 0.9593], ["Si", 0.9297, 0.9929, 0.7942], ["O", 0.0599, 0.0031, 0.8128], ["O", 0.745, 0.8798, 0.952], ["Si", 0.5209, 0.9039, 0.8413], ["O", 0.456, 0.584, 0.8525], ["Al", 0.0295, 0.361, 0.8713], ["O", 0.0809, 0.9781, 0.8831], ["O", 0.7046, 0.6439, 0.8523], ["O", 0.2104, 0.4671, 0.7464], ["O", 0.4589, 0.6164, 0.6412], ["O", 0.1434, 0.5402, 0.8643], ["O", 0.6, 0.8234, 0.7654], ["O", 0.0466, 0.3219, 0.7879], ["O", 0.3951, 0.026, 0.9108], ["O", 0.5872, 0.4444, 0.7243], ["O", 0.2833, 0.876, 0.6938], ["O", 0.8849, 0.1723, 0.6592], ["O", 0.2967, 0.5068, 0.8035], ["Si", 0.3225, 0.3331, 0.9335], ["O", 0.5021, 0.9881, 0.653], ["O", 0.8641, 0.0874, 0.804], ["O", 0.8593, 0.5325, 0.7365], ["O", 0.5895, 0.2731, 0.8218], ["Si", 0.2511, 0.6969, 0.8733], ["O", 0.4774, 0.3558, 0.9258], ["O", 0.2387, 0.0497, 0.7702], ["O", 0.8164, 0.5318, 0.8164], ["O", 0.357, 0.4491, 0.7048], ["Si", 0.3315, 0.608, 0.9325], ["O", 0.9905, 0.0276, 0.7602], ["O", 0.2505, 0.5895, 0.9627], ["Si", 0.0198, 0.3168, 0.6756], ["O", 0.5991, 0.6418, 0.6893], ["O", 0.5036, 0.3769, 0.672], ["O", 0.0113, 0.7746, 0.6895], ["O", 0.4349, 0.7602, 0.684], ["Si", 0.4992, 0.1136, 0.8854], ["O", 0.487, 0.995, 0.9616], ["O", 0.2335, 0.2424, 0.7414], ["O", 0.638, 0.7467, 0.8973], ["O", 0.0047, 0.0836, 0.9669], ["Si", 0.1929, 0.7501, 0.7737], ["Si", 0.8476, 0.424, 0.7111], ["Al", 0.3338, 0.9915, 0.9465], ["Al", 0.7762, 0.0077, 0.6788], ["O", 0.3117, 0.3566, 0.9684], ["O", 0.3227, 0.0825, 0.8241], ["O", 0.1418, 0.9943, 0.7176], ["Si", 0.5385, 0.7163, 0.6687], ["O", 0.0051, 0.6011, 0.6451], ["O", 0.7996, 0.496, 0.6849], ["Si", 0.943, 0.8711, 0.6725], ["O", 0.4015, 0.3535, 0.8255], ["O", 0.96, 0.7283, 0.8568], ["O", 0.3214, 0.1234, 0.9624], ["O", 0.7227, 0.6677, 0.754], ["O", 0.3547, 0.8063, 0.7668], ["O", 0.5389, 0.0329, 0.8609], ["O", 0.8031, 0.1392, 0.9574], ["O", 0.163, 0.8302, 0.7997], ["Si", 0.8754, 0.043, 0.9461], ["Si", 0.1559, 0.8577, 0.7135], ["O", 0.6508, 0.2164, 0.9033], ["O", 0.5564, 0.6031, 0.7988], ["Si", 0.4409, 0.236, 0.8353], ["Si", 0.173, 0.4735, 0.7809], ["Si", 0.5115, 0.4762, 0.6984], ["O", 0.9252, 0.0561, 0.9128], ["O", 0.6455, 0.2756, 0.6502], ["Si", 0.9064, 0.2511, 0.8081], ["O", 0.6384, 0.2731, 0.959], ["O", 0.973, 0.4177, 0.693], ["Si", 0.7885, 0.3823, 0.8979], ["O", 0.2749, 0.7672, 0.6417], ["O", 0.1217, 0.5876, 0.7818], ["Si", 0.6108, 0.7096, 0.8631], ["O", 0.5592, 0.0406, 0.7505], ["O", 0.2053, 0.8175, 0.8738], ["O", 0.3098, 0.6956, 0.9062], ["O", 0.7554, 0.4698, 0.9219], ["Si", 0.2186, 0.3597, 0.7241], ["O", 0.3088, 0.4623, 0.9188], ["O", 0.922, 0.3653, 0.8996], ["O", 0.8986, 0.7385, 0.9616], ["Si", 0.0667, 0.8234, 0.8824], ["Si", 0.426, 0.5098, 0.8209], ["Si", 0.0761, 0.1177, 0.8956], ["Si", 0.9146, 0.6263, 0.6679], ["Si", 0.7216, 0.3764, 0.8025], ["O", 0.7747, 0.4523, 0.8681], ["Si", 0.1454, 0.0785, 0.7477], ["O", 0.3585, 0.1341, 0.6519], ["O", 0.5103, 0.1531, 0.7], ["O", 0.922, 0.3004, 0.8405], ["Si", 0.6228, 0.8283, 0.9256], ["Si", 0.6161, 0.118, 0.7194], ["O", 0.5375, 0.9535, 0.8069], ["Al", 0.6379, 0.1112, 0.9397], ["O", 0.632, 0.5027, 0.9694], ["O", 0.1284, 0.7677, 0.7421], ["O", 0.1314, 0.3932, 0.6499], ["O", 0.0156, 0.7398, 0.9128], ["Si", 0.3762, 0.855, 0.669], ["O", 0.7993, 0.2926, 0.7922], ["O", 0.6544, 0.4065, 0.7739], ["O", 0.6266, 0.9703, 0.9174], ["Si", 0.0144, 0.7097, 0.9474], ["O", 0.8646, 0.9243, 0.6927], ["Si", 0.5046, 0.2271, 0.6693]]}, "definitions": "The barrier for holes is the channel's valence edge less the insulator's, and that for electrons is the insulator's conduction edge less the channel's. By our own rule, the glass's valence edge passes over one filled level for every 20 anions, which in oxides usually puts it 0.2 to 0.7 eV under the highest, and with nitrogen can put it further. Its conduction edge passes over up to as many empty levels that are spread over fewer than ten atoms.", "notes_on_the_results": {"known_limit": "Against 12 measured cases on GaN and SiC, ten of this method's conduction edges were within about 0.8 eV, as often high as low. MgO's was about 3 eV too low, and that of an oxide of Al and Ti 1.5 eV too high. So a change in the barrier for electrons between insulators was no better than predicting none. "}, "run_times": ["r²SCAN and HSE06 on the channel's crystal (4 atoms): 11 s on 16 vCPUs (Intel Xeon).", "melt, quench and vibrations of the glass with PET-MAD, 6 runs (118 atoms): 2,426 to 2,746 s each on 4 vCPUs (AMD EPYC).", "r²SCAN relaxation of the glass in the DFT code, 6 runs (118 atoms): 82 to 181 s each on 16 vCPUs (AMD EPYC, Intel Xeon).", "levels of the glass in the DFT code, once with HSE06 and twice with dielectric-dependent PBE0, 6 runs (118 atoms): 219 to 574 s each on 16 vCPUs (AMD EPYC, Intel Xeon).", "melt and quench of the insulator on the channel with PET-MAD, 10 runs (298 atoms): 605 to 1,744 s each on 16 vCPUs (AMD EPYC, Intel Xeon).", "r²SCAN relaxation of the stack in the DFT code, 10 runs (388 atoms): 229 to 1,072 s each on 16 vCPUs (AMD EPYC, Intel Xeon)."]}